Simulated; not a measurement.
{"formula": "SrMg4Ga", "space_group": "Cmcm", "property": "Bader charges", "method": {"name": "r²SCAN, with Bader's analysis of the density", "program": "our DFT code", "known_error": "In our tests on over 100 crystals, our DFT code's and VASP's mean charges of an element differed by 0.01 e in the median, and by about 0.3 e at most, in perchlorates, where our DFT code's match a calculation with all the electrons."}, "notes": ["Sites are numbered by element in the order of the structure's list, and are given only where an element's atoms differ by 0.05 e or more.", "A Bader charge is not an oxidation state: in a salt it's usually smaller, and in an alloy it also counts how the atoms share the space.", "Our own script averages the atoms' charges, and gives any maximum of the density on a bond between two like atoms of a non-metal or metalloid to those atoms.", "Electrons between the atoms, as in an electride, count as an atom's unless the density has a maximum there."], "structure": {"cell": {"a": 4.461, "b": 17.728, "c": 7.806}, "sites": [["Sr", "4c", 0, 0.376, 0.25], ["Mg", "4a", 0, 0, 0], ["Mg", "4c", 0, 0.5806, 0.25], ["Mg", "8f", 0, 0.1863, 0.0619], ["Ga", "4c", 0, 0.7376, 0.25]], "relaxed_in": "r²SCAN", "starting_structure": "a calculated one from the Alexandria database"}, "values": {"mean_charges_e": {"Sr": 1.24, "Mg": 0.51, "Ga": -3.27}, "charges_of_unlike_sites_e": {"Mg1": -0.49, "Mg2": 0.45, "Mg3": 1.03}, "mean_basin_volumes_Å3": {"Sr": 22.4, "Mg": 20.6, "Ga": 49.4}}, "ground_state": {"method": "r²SCAN", "program": "our DFT code", "energy_above_hull_meV_per_atom": 33, "magnetic_order": "none"}, "run_times": {"this_property": ["Our DFT code, r²SCAN single point with Bader charges (12 atoms, 360 k-points): 12 s on 16 vCPUs (AMD EPYC)."]}}